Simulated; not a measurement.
{"formula": "ScPd2In3", "space_group": "Pmc2_1", "property": "orbital make-up of the electronic states", "method": {"name": "r²SCAN, with Löwdin's projections of the states", "program": "our DFT code", "known_error": "In our tests on 61 crystals, our DFT code and VASP agreed within 0.05 eV on a centre and 1 point on a share nine times in ten, but another choice of orbitals often changes a share by 10 to 60% of itself, and typically moves a centre by 0.1 eV, or by 0.3 for an early metal's d and 0.7 for a metal's p."}, "notes": ["Our DFT code projects the states on free atoms' orbitals, made orthogonal by Löwdin's method, and our own script averages over energy, so counts and shares are approximate.", "A shell's centre is the mean energy of the middle 80% of its filled states, over all its element's atoms, and its marks are the means around their 10% and 90% points. Its count includes its share of the bonds, so a formally empty shell has one too.", "Energies are from the Fermi level, and states are counted down to −12 eV, or −17 for Sc 3d, In 5s and In 5p. A shell may have gaps between its marks, so its centre is a mean and needn't be a level. Weight in a distant band can pull a mark far out, and the centre too.", "Densities of states are of both spins, and are converged to about 5%, except beside narrow peaks and in dips. Those at the Fermi level are averaged over about 0.1 eV, so beside a steep edge they take in its tail.", "The rest of the states lies in shells that aren't named, such as most elements' outer s, or in no orbital, as between the atoms. Most metals' empty p shells aren't projected on, so their neighbours' counts and shares take in part of that weight.", "The d shell of Sc is wide enough to take in part of the neighbours' states, so its weight in the filled states and at the Fermi level can be too high.", "These states are calculated without spin–orbit coupling, which would split In 5p."], "values": {"filled_shells": {"Sc 3d": {"electrons_per_atom": 1.7, "centre_eV": -2.16, "lower_mark_eV": -5.1, "upper_mark_eV": -0.3}, "Pd 4d": {"electrons_per_atom": 9.3, "centre_eV": -3.61, "lower_mark_eV": -4.8, "upper_mark_eV": -2.4}, "In 5s": {"electrons_per_atom": 1.1, "centre_eV": -5.95, "lower_mark_eV": -8.7, "upper_mark_eV": -1.6}, "In 5p": {"electrons_per_atom": 2.1, "centre_eV": -3.34, "lower_mark_eV": -7.3, "upper_mark_eV": -0.6}}, "states_at_the_fermi_level_per_eV_per_atom": 0.34, "mean_states_per_eV_per_atom_in_ranges_from_the_fermi_level": {"−1.5 to 0 eV": 0.41, "−0.3 to 0 eV": 0.31, "0 to 0.3 eV": 0.42, "0 to 1.5 eV": 0.61}, "shares_at_the_fermi_level_percent": {"In 5p": 38, "Sc 3d": 33, "Pd 4d": 12, "In 5s": 9, "the rest": 8}, "states_at_the_fermi_level_per_eV_per_atom_of_its_element": {"Sc 3d": 0.67, "Pd 4d": 0.12, "In 5s": 0.06, "In 5p": 0.26}}, "structure": {"cell": {"a": 3.801, "b": 8.785, "c": 7.168}, "sites": [["Sc", "2a", 0, 0.0628, 0], ["Pd", "2a", 0, 0.4086, 0.2515], ["Pd", "2b", 0.5, 0.108, 0.7193], ["In", "2a", 0, 0.3078, 0.6151], ["In", "2b", 0.5, 0.1879, 0.317], ["In", "2b", 0.5, 0.394, 0.9545]], "relaxed_in": "r²SCAN", "starting_structure": "a calculated one from the Alexandria database"}, "ground_state": {"method": "r²SCAN", "program": "our DFT code", "energy_above_hull_meV_per_atom": 59, "magnetic_order": "none"}, "notes_on_the_results": {"notes": ["Within 1.5 eV of the Fermi level the density of states, per eV and atom and averaged over about 0.1 eV, is highest (0.97) at +1.30 eV. Within 1.5 eV of the Fermi level it is lowest (0.30) at −0.10 eV."]}, "run_times": {"this_property": ["Our DFT code, r²SCAN single point with density of states (12 atoms, 180 k-points, 1,224-point k-mesh for the density of states): 2.0 min on 16 vCPUs (Intel Xeon)."]}}